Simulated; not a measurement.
{"formula": "BaYb2CuO5", "space_group": "Pnma", "property": "relaxed structure and ground state", "method": {"name": "r²SCAN", "program": "dft", "in_general": "The crystal is relaxed with density functional theory in a plane-wave PAW code, using r²SCAN, a meta-GGA functional, with spin. DFT starts from a learned potential's guess (PET-MAD or PET-OMat) where that lies near the starting structure, and from the starting structure too where the guess goes far. A few collinear magnetic orders are tried wherever a moment survives, and the relaxation keeps the starting symmetry unless such an order lowers it. All this is at 0 K, for perfectly ordered crystals, without zero-point energy, spin–orbit coupling, a Hubbard U or long-range dispersion forces.", "caveats": ["r²SCAN binds trivalent Yb too weakly, by about 0.6 eV for each Yb atom beyond its usual error, and divalent YbCl₂ by 0.4, in our tests against measurement. It also puts Yb's filled 4f levels too high, which narrows the gap of a compound of divalent Yb or closes it.", "r²SCAN binds monovalent Cu in oxides too weakly against divalent Cu and the metal, by about 0.1 eV for each Cu atom in our test against measurement. So it makes Cu₂O unstable against CuO and Cu, though the real one is stable."]}, "notes": ["r²SCAN binds trivalent Yb too weakly, by about 0.6 eV for each Yb atom beyond its usual error, and divalent YbCl₂ by 0.4, in our tests against measurement. It also puts Yb's filled 4f levels too high, which narrows the gap of a compound of divalent Yb or closes it. r²SCAN binds monovalent Cu in oxides too weakly against divalent Cu and the metal, by about 0.1 eV for each Cu atom in our test against measurement. So it makes Cu₂O unstable against CuO and Cu, though the real one is stable."], "structure": {"cell": {"a": 12.027, "b": 5.596, "c": 7.081}, "sites": [["Ba", "4c", 0.0959, 0.25, 0.0689], ["Yb", "4c", 0.213, 0.25, 0.6152], ["Yb", "4c", 0.4264, 0.25, 0.8961], ["Cu", "4c", 0.3391, 0.25, 0.2819], ["O", "4c", 0.399, 0.25, 0.5837], ["O", "8d", 0.0682, 0.5052, 0.663], ["O", "8d", 0.2284, 0.0035, 0.3575]], "relaxed_in": "r²SCAN", "starting_structure": "a measured one from the Crystallography Open Database", "before_relaxation": {"space_group": "Pnma", "cell": {"a": 12.065, "b": 5.615, "c": 7.057}, "sites": [["Ba", "4c", 0.0952, 0.25, 0.0708], ["Yb", "4c", 0.2116, 0.25, 0.6176], ["Yb", "4c", 0.4262, 0.25, 0.8972], ["Cu", "4c", 0.3406, 0.25, 0.2874], ["O", "4c", 0.3989, 0.25, 0.5847], ["O", "8d", 0.0671, 0.5065, 0.6649], ["O", "8d", 0.2279, 0.0025, 0.3594]]}}, "values": {"volume_Å3_per_atom": 13.24, "density_g_per_cm3": 8.74, "formation_energy_eV_per_atom": -2.76, "cohesive_energy_eV_per_atom": 5.45, "band_gap_eV": 0.3, "least_direct_gap_eV": 0.3, "magnetic_order": "antiferromagnetic", "net_spin_moment_μB_per_formula_unit": 0.0, "largest_atomic_spin_moment_μB": 0.92}, "measured": ["Measured at an unlisted temperature: a = 12.065 Å, b = 5.615 Å and c = 7.057 Å (Salinas-Sanchez et al., Journal of Solid State Chemistry, 1992; COD 1006056). The relaxed volume is 0.3% smaller. In the measured cell, the relaxed fractional coordinates put every atom within 0.05 Å of its measured place."], "notes_on_the_results": {"notes": ["Relaxed BaYb₂CuO₅: space group Pnma, 36 atoms in the primitive cell, 13.24 Å³ per atom, 8.74 g/cm³", "Neighbours: Ba has 11 O at 2.60 to 3.23 Å. Yb1 has 7 O at 2.25 to 2.33 Å. Yb2 has 7 O at 2.24 to 2.36 Å and 1 Cu at 2.93 Å. Cu has 5 O (2 at 1.96, 2 at 1.99 and 1 at 2.26 Å) and 2 Yb at 2.80 and 2.93 Å [CuO₅ square pyramid]. O1 has 2 Yb at 2.24 and 2.25 Å, 1 Cu at 2.26 Å and 3 Ba (1 at 2.60 and 2 at 2.80 Å). O2 and O3 have 1 Cu at 1.96 to 1.99 Å, 3 Yb at 2.26 to 2.36 Å and 2 Ba at 2.94 to 3.23 Å. The shortest Yb–Yb distance is 3.25 Å, Ba–Cu 3.27 Å, Ba–Yb 3.51 Å and Ba–Ba 3.76 Å.", "Formation energy: −2.760 eV per atom, from bcc Ba (space group Im-3m), fcc Yb (space group Fm-3m), fcc Cu (space group Fm-3m) and O₂ molecules.", "Magnetism: undecided, since the lowest states are too close to rank with confidence. One has a net moment of 1.0 μB per formula unit, and the results here are for another, which is antiferromagnetic, with no net moment. Cu spins are opposed in all of the Cu–Cu pairs at 5.00 Å and in none at 5.60 Å. Yb spins are opposed in all of the Yb1–Yb2 pairs at 3.25 Å and in all at 3.45 Å. The moments within atomic spheres, whose radii are about 0.4 of each atom's shortest bond and so grow with it, are Yb1 ±0.92, Yb2 ±0.86, Cu ±0.60, O2 ±0.09, O3 ±0.08 μB.", "This is the lowest state found from 53 collinear starts. On the structure relaxed from parallel spins, rougher runs with fewer k-points give the states these energies in meV per Yb or Cu atom, by the share of pairs that are opposed: this order (all of Cu–Cu at 5.00 Å, all of Yb1–Yb2 at 3.25 Å and all of Cu–Yb1 at 2.80 Å), −0.6; none of Cu–Cu at 5.00 Å, all of Yb1–Yb2 at 3.25 Å and none of Cu–Yb1 at 2.80 Å, 0; all of Cu–Cu at 5.00 Å, half of Yb1–Yb2 at 3.25 Å and half of Cu–Yb1 at 2.80 Å, 0.0; Cu opposed to Yb (none of Cu–Cu at 5.00 Å, none of Yb1–Yb2 at 3.25 Å and all of Cu–Yb1 at 2.80 Å), +1.5. With the full k-points, and relaxed only where that promised a gain, this state lies 0.6 meV per Yb or Cu atom below the state that parallel spins led to. Relaxing this order promised next to no gain, so its structure is the one to which the parallel start relaxed. Some spins of a parallel start turned over by themselves, so there is no relaxed parallel state to compare with. One of the rougher runs did end with its spins parallel, at +18.6 on the list's scale. The list leaves out further states, from +0.3 up.", "Band gap (r²SCAN): 0.30 eV, direct, at the zone-boundary point k = (0, 0.5, 0). Here k is in the reciprocal axes of the conventional cell.", "Spin–orbit coupling: nothing is counted, since its runs didn't find the ground state's magnetic state again. In r²SCAN their gaps are 0.32 eV with it and none without it, on their own k-mesh.", "Spin moments in μB with the coupling (and without it, on the same k-mesh), given without their signs, and started from the ground state's own along c: Yb 0.82 (0.92), Cu 0.60 (0.62), net 0.00 (1.97) per formula unit. Orbital moments aren't counted."]}, "run_times": {"this_calculation": ["The learned potential PET-MAD, first guess at the structure, which DFT may not use (36 atoms): 11 s on 4 vCPUs (Intel Xeon).", "r²SCAN single point, 54 runs (spin-polarised): from 60 s (36 atoms, 24 k-points, light settings) to 38 min (36 atoms, 80 k-points) on 16 vCPUs, summing to 7.3 h.", "r²SCAN single point (36 atoms, 24 k-points, light settings): 88 s on 4 vCPUs (Intel Xeon).", "r²SCAN single point, 6 runs (72 atoms, 12 k-points, spin-polarised, light settings): 8.6 to 19 min each on 32 vCPUs, summing to 83 min.", "r²SCAN relaxation, with its SCF unconverged (36 atoms, 105 k-points, spin-polarised): 5.6 min on 16 vCPUs (AMD EPYC).", "r²SCAN relaxation (36 atoms, 105 k-points, spin-polarised, 9 steps): 52 min on 32 vCPUs (Intel Xeon).", "r²SCAN single point, with its SCF unconverged, 7 runs (spin-polarised): from 4.3 min (72 atoms, 12 k-points, light settings) to 20 min (36 atoms, 80 k-points) on 16 vCPUs, summing to 68 min.", "r²SCAN single point with band energies, 3 runs (36 atoms, 80 k-points, spin-polarised): from 10 min to 20 min (both of those: bands at 13 k-points) on 16 vCPUs (Intel Xeon), summing to 43 min.", "r²SCAN+SOC single point with band energies (36 atoms, 24 k-points, bands at 12 k-points): 51 min on 16 vCPUs (Intel Xeon).", "Together these used 233 vCPU-hours."]}}